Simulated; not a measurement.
{"formula": "Au6InGe2", "space_group": "C2/m", "property": "Bader charges", "method": {"name": "r²SCAN, with Bader's analysis of the density", "program": "our DFT code", "known_error": "In our tests on over 100 crystals, our DFT code's and VASP's mean charges of an element differed by 0.01 e in the median, and by about 0.3 e at most, in perchlorates, where our DFT code's match a calculation with all the electrons."}, "notes": ["A Bader charge is not an oxidation state: in a salt it's usually smaller, and in an alloy it also counts how the atoms share the space.", "Our own script averages the atoms' charges, and gives any maximum of the density on a bond between two like atoms of a non-metal or metalloid to those atoms.", "Electrons between the atoms, as in an electride, count as an atom's unless the density has a maximum there.", "The values leave out spin–orbit coupling."], "caution": "The crystal's structure or ground state is in some doubt; see the notes after the results.", "structure": {"cell": {"a": 10.503, "b": 3.84, "c": 9.368, "beta": 109.52}, "sites": [["Au", "4i", 0.0444, 0, 0.6861], ["Au", "4i", 0.2577, 0, 0.3095], ["Au", "4i", 0.2997, 0, 0.9268], ["In", "2a", 0, 0, 0], ["Ge", "4i", 0.3727, 0, 0.6004]], "relaxed_in": "r²SCAN", "starting_structure": "a calculated one from the Alexandria database"}, "values": {"mean_charges_e": {"Au": -0.34, "In": 0.85, "Ge": 0.6}, "mean_basin_volumes_Å3": {"Au": 21.4, "In": 18.2, "Ge": 15.8}}, "ground_state": {"method": "r²SCAN", "program": "our DFT code", "energy_above_hull_meV_per_atom": 77, "magnetic_order": "none"}, "notes_on_the_results": {"notes": ["The remaining notes are on the crystal's structure and ground state.", "The crystal's relaxation moved far from the starting structure."]}, "run_times": {"this_property": ["Our DFT code, r²SCAN single point with Bader charges (9 atoms, 540 k-points): 20 s on 16 vCPUs (AMD EPYC)."]}}